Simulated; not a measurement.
{"pair": "O–Co", "atomic_numbers": [8, 27], "series": ["Short-range repulsion between O and another atom", "Short-range repulsion between Co and another atom"], "about": "The energy of two neutral atoms as they're pushed together, over that of the separate atoms in the same method. It sets how an ion scatters and slows in plasma etching, sputtering and implantation. Each value is that of the lowest electronic state found with the nuclei at rest. A real collision can be too fast to stay in that state, and can eject electrons, and in a solid the neighbours change the last few eV.", "method": "All-electron calculations in PySCF, spin-unrestricted, with scalar relativity (spin-free X2C), Gaussian nuclei, density fitting and no spin–orbit coupling. The basis is Dyall's uncontracted all-electron triple-zeta one, to which we added even-tempered diffuse functions, and d and f functions in its gaps. It has no counterpoise correction. Of the functionals, r²SCAN is the main one, and only ωB97M-V has a term for dispersion.", "search": "At each distance r²SCAN searched the spins and the numbers of filled σ, π, δ and φ orbitals, in the like double-zeta basis, with real orbitals and the symmetry C2v. It moved one electron at a time, tried the neighbouring distances' configurations and orbitals, and tried opposite spins on the two atoms. The other methods ranked up to twelve of its configurations within 2 eV of its lowest, in that basis. Its own lowest few and each of theirs were then run in the triple-zeta basis, where each method gives its lowest. They all start from r²SCAN's orbitals, so they can miss a state that it puts higher or lacks, as where Hartree–Fock would part the two spins further, or slide into another of the same symmetry. No solution's stability was tested, so one may be a saddle point, and too high. For each free atom, up to eight within 2 eV were run in every method. A d-block atom was also run from every high-spin filling of its s and d orbitals, and of their hybrids. Under about 100 eV, Hartree–Fock then made a like search of its own for the pair, and gives the lower of its two results. MP2 and CCSD(T) weren't run on that search's states.", "correlated_methods": "CCSD(T) is unrestricted MP2 in the triple-zeta basis, plus the difference between CCSD(T) and MP2 in the double-zeta one, without its highest empty orbitals. For the pair it's the lowest over the configurations that are lowest in r²SCAN, ωB97M-V or MP2. A run with an amplitude over 0.6 has broken down, and isn't counted, for the pair or for an atom. CCSD(T) also needs the same Hartree–Fock determinant in both bases. So under 100 eV it isn't given where a jump in the difference between their MP2 correlation energies suggests otherwise, as at about 0.2% of points. MP2 and CCSD(T) correlate all 35 electrons.", "formulas": "ZBL, Kr–C and Molière aren't calculations of this pair. They're the general screened Coulomb formulas that simulators of sputtering and implantation use, with the last two on Firsov's screening length, as in SDTrimSP's manual (Mutzke et al., report IPP 2019-02).", "numerical_checks": "A sample of 89 pairs was searched again, about twice as widely. Atoms with open d shells are the hardest to search, and there is one such atom in 39 of those pairs, and two in 14. Of the sample's 1845 distances, the second search was over 0.05 eV lower at 5 (at worst by 0.08 eV, for Mg–La at 2.2 Å, or 4% of its energy of 2.11 eV), and the first at 4 (at worst by 0.12 eV, for Br–Zr at 2 Å, or 7.1% of its energy of -1.67 eV). At 24 test geometries of 12 pairs, a much finer grid, exact integrals on the same density, and dropping fewer nearly dependent functions each moved r²SCAN's repulsion by at most 0.004 eV, and at most 0.7%.", "lab_check": "This sort of pair hasn't been checked against measurements, which we have only for pairs of noble gases. Pairs of noble gases missed our check against 26 curves of 14 pairs, which were fitted to the scattering of fast beams between 1954 and 1974, and mostly come from one review (Leonas, Sov. Phys. Usp. 15, 266 (1973)). At the middles of those curves, from 0.4 to 78 eV, r²SCAN's closest approach is off by a mean 5.4% (the mark was 5%, the signed mean is +3.7% and the worst 13%), CCSD(T)'s by 5.4% and the ZBL formula's by 9.7%. In its changes between pairs, of a mean 0.61 Å, r²SCAN is off by 21% (the mark was a third), with the right sign in 219 of the 222 over 0.1 Å.", "doubts": ["CCSD(T) puts the free Co atom's configuration that is lowest in r²SCAN 0.6 eV over another. So the two methods' curves end in unlike atoms, and r²SCAN's last few eV are less sure, as are the formulas' errors against them."], "free_atoms_in_r²SCAN": {"O": {"spin": 2, "highest_filled_level_eV": -7.9}, "Co": {"spin": 3, "highest_filled_level_eV": -4.22}}, "energies_eV": [{"distance_Å": 0.125, "r²SCAN": 10450.5, "LDA": 10440.6, "PBE0": 10449.9, "ωB97M-V": 10452.9, "Hartree–Fock": 10456.7, "MP2": 10452.1, "CCSD(T)": 10452.2, "ZBL": 10363.3, "Kr–C": 10569.0, "Molière": 10115.3}, {"distance_Å": 0.15, "r²SCAN": 7559.8, "LDA": 7550.4, "PBE0": 7559.1, "ωB97M-V": 7561.9, "Hartree–Fock": 7565.0, "MP2": 7561.0, "CCSD(T)": 7561.0, "ZBL": 7536.2, "Kr–C": 7703.8, "Molière": 7384.3}, {"distance_Å": 0.2, "r²SCAN": 4286.3, "LDA": 4278.5, "PBE0": 4285.7, "ωB97M-V": 4287.7, "Hartree–Fock": 4289.1, "MP2": 4286.1, "CCSD(T)": 4286.1, "ZBL": 4377.9, "Kr–C": 4519.9, "Molière": 4355.3}, {"distance_Å": 0.25, "r²SCAN": 2648.3, "LDA": 2641.4, "PBE0": 2647.7, "ωB97M-V": 2649.6, "Hartree–Fock": 2650.2, "MP2": 2647.8, "CCSD(T)": 2647.7, "ZBL": 2759.4, "Kr–C": 2889.9, "Molière": 2817.8}, {"distance_Å": 0.3, "r²SCAN": 1757.2, "LDA": 1750.7, "PBE0": 1756.7, "ωB97M-V": 1758.5, "Hartree–Fock": 1759.1, "MP2": 1756.9, "CCSD(T)": 1756.9, "ZBL": 1836.8, "Kr–C": 1953.5, "Molière": 1942.3}, {"distance_Å": 0.35, "r²SCAN": 1225.1, "LDA": 1219.1, "PBE0": 1224.7, "ωB97M-V": 1226.5, "Hartree–Fock": 1227.9, "MP2": 1225.4, "CCSD(T)": 1225.4, "ZBL": 1272.7, "Kr–C": 1373.2, "Molière": 1401.2}, {"distance_Å": 0.4, "r²SCAN": 865.8, "LDA": 860.3, "PBE0": 865.7, "ωB97M-V": 867.4, "Hartree–Fock": 869.7, "MP2": 866.7, "CCSD(T)": 867.0, "ZBL": 909.8, "Kr–C": 994.0, "Molière": 1045.3}, {"distance_Å": 0.45, "r²SCAN": 601.6, "LDA": 597.1, "PBE0": 601.5, "ωB97M-V": 603.0, "Hartree–Fock": 604.7, "MP2": 601.4, "CCSD(T)": 602.3, "ZBL": 667.1, "Kr–C": 736.2, "Molière": 799.7}, {"distance_Å": 0.5, "r²SCAN": 419.9, "LDA": 416.1, "PBE0": 419.8, "ωB97M-V": 421.1, "Hartree–Fock": 422.5, "MP2": 419.4, "CCSD(T)": 420.4, "ZBL": 499.4, "Kr–C": 555.6, "Molière": 623.5}, {"distance_Å": 0.6, "r²SCAN": 213.0, "LDA": 209.9, "PBE0": 213.1, "ωB97M-V": 214.1, "Hartree–Fock": 216.0, "MP2": 212.4, "CCSD(T)": 213.5, "ZBL": 294.3, "Kr–C": 331.1, "Molière": 395.0}, {"distance_Å": 0.7, "r²SCAN": 114.5, "LDA": 111.6, "PBE0": 114.7, "ωB97M-V": 115.5, "Hartree–Fock": 118.5, "MP2": 113.8, "CCSD(T)": 115.2, "ZBL": 182.5, "Kr–C": 207.0, "Molière": 259.8}, {"distance_Å": 0.8, "r²SCAN": 64.24, "LDA": 61.44, "PBE0": 64.6, "ωB97M-V": 65.19, "Hartree–Fock": 69.5, "MP2": 63.5, "CCSD(T)": 65.22, "ZBL": 117.6, "Kr–C": 134.3, "Molière": 175.2}, {"distance_Å": 0.9, "r²SCAN": 36.07, "LDA": 33.35, "PBE0": 36.58, "ωB97M-V": 37.1, "Hartree–Fock": 42.39, "MP2": 35.39, "CCSD(T)": 37.21, "ZBL": 78.06, "Kr–C": 89.76, "Molière": 120.3}, {"distance_Å": 1.0, "r²SCAN": 18.97, "LDA": 16.35, "PBE0": 19.6, "ωB97M-V": 20.07, "Hartree–Fock": 25.85, "MP2": 18.65, "CCSD(T)": 20.21, "ZBL": 53.04, "Kr–C": 61.41, "Molière": 83.66}, {"distance_Å": 1.1, "r²SCAN": 8.384, "LDA": 5.862, "PBE0": 9.084, "ωB97M-V": 9.517, "Hartree–Fock": 15.49, "MP2": 8.307, "CCSD(T)": 9.631, "ZBL": 36.75, "Kr–C": 42.81, "Molière": 58.82}, {"distance_Å": 1.2, "r²SCAN": 2.043, "LDA": -0.392, "PBE0": 2.779, "ωB97M-V": 3.17, "Hartree–Fock": 9.207, "MP2": 2.136, "CCSD(T)": 3.219, "ZBL": 25.89, "Kr–C": 30.3, "Molière": 41.7}, {"distance_Å": 1.3, "r²SCAN": -1.51, "LDA": -3.881, "PBE0": -0.767, "ωB97M-V": -0.42, "Hartree–Fock": 4.932, "MP2": -0.616, "CCSD(T)": -0.375, "ZBL": 18.51, "Kr–C": 21.7, "Molière": 29.78}, {"distance_Å": 1.4, "r²SCAN": -3.441, "LDA": -5.617, "PBE0": -2.568, "ωB97M-V": -2.405, "Hartree–Fock": 2.521, "MP2": -2.582, "CCSD(T)": -2.416, "ZBL": 13.41, "Kr–C": 15.7, "Molière": 21.39}], "closest_approach": {"about": "The turning point of a head-on collision with that energy in the centre-of-mass frame, by interpolating each method's energies.", "values": [{"energy_eV": 1, "distance_Å": {"r²SCAN": 1.224, "LDA": 1.172, "PBE0": 1.242, "ωB97M-V": 1.253, "MP2": 1.235, "CCSD(T)": 1.255, "ZBL": 2.364, "Kr–C": 2.331, "Molière": 2.386}, "formulas'_errors_in_%_of_r²SCAN's_distance": {"ZBL": 93.2, "Kr–C": 90.4, "Molière": 94.9}, "of_the_methods_but_Hartree–Fock": {"spread_in_%_of_r²SCAN's_distance": 6.8, "against_ZBL": "all stop the atoms closer together"}}, {"energy_eV": 3, "distance_Å": {"r²SCAN": 1.181, "LDA": 1.139, "PBE0": 1.195, "ωB97M-V": 1.204, "Hartree–Fock": 1.375, "MP2": 1.18, "CCSD(T)": 1.205, "ZBL": 1.92, "Kr–C": 1.946, "Molière": 2.022}, "formulas'_errors_in_%_of_r²SCAN's_distance": {"ZBL": 62.6, "Kr–C": 64.8, "Molière": 71.3}, "of_the_methods_but_Hartree–Fock": {"spread_in_%_of_r²SCAN's_distance": 5.6, "against_ZBL": "all stop the atoms closer together"}}, {"energy_eV": 10, "distance_Å": {"r²SCAN": 1.081, "LDA": 1.054, "PBE0": 1.089, "ωB97M-V": 1.094, "Hartree–Fock": 1.185, "MP2": 1.08, "CCSD(T)": 1.096, "ZBL": 1.495, "Kr–C": 1.544, "Molière": 1.636}, "formulas'_errors_in_%_of_r²SCAN's_distance": {"ZBL": 38.2, "Kr–C": 42.8, "Molière": 51.3}, "of_the_methods_but_Hartree–Fock": {"spread_in_%_of_r²SCAN's_distance": 3.8, "against_ZBL": "all stop the atoms closer together"}}, {"energy_eV": 30, "distance_Å": {"r²SCAN": 0.93, "LDA": 0.916, "PBE0": 0.933, "ωB97M-V": 0.936, "Hartree–Fock": 0.97, "MP2": 0.927, "CCSD(T)": 0.937, "ZBL": 1.157, "Kr–C": 1.203, "Molière": 1.298}, "formulas'_errors_in_%_of_r²SCAN's_distance": {"ZBL": 24.4, "Kr–C": 29.3, "Molière": 39.5}, "of_the_methods_but_Hartree–Fock": {"spread_in_%_of_r²SCAN's_distance": 2.2, "against_ZBL": "all stop the atoms closer together"}}, {"energy_eV": 100, "distance_Å": {"r²SCAN": 0.723, "LDA": 0.718, "PBE0": 0.723, "ωB97M-V": 0.725, "Hartree–Fock": 0.731, "MP2": 0.722, "CCSD(T)": 0.724, "ZBL": 0.839, "Kr–C": 0.873, "Molière": 0.95}, "formulas'_errors_in_%_of_r²SCAN's_distance": {"ZBL": 16.0, "Kr–C": 20.7, "Molière": 31.5}, "of_the_methods_but_Hartree–Fock": {"spread_in_%_of_r²SCAN's_distance": 0.9, "against_ZBL": "all stop the atoms closer together"}}, {"energy_eV": 300, "distance_Å": {"r²SCAN": 0.548, "LDA": 0.547, "PBE0": 0.548, "ωB97M-V": 0.549, "Hartree–Fock": 0.55, "MP2": 0.548, "CCSD(T)": 0.549, "ZBL": 0.596, "Kr–C": 0.62, "Molière": 0.665}, "formulas'_errors_in_%_of_r²SCAN's_distance": {"ZBL": 8.7, "Kr–C": 13.1, "Molière": 21.2}, "of_the_methods_but_Hartree–Fock": {"spread_in_%_of_r²SCAN's_distance": 0.4, "against_ZBL": "all stop the atoms closer together"}}, {"energy_eV": 1000, "distance_Å": {"r²SCAN": 0.3793, "LDA": 0.3785, "PBE0": 0.3793, "ωB97M-V": 0.3795, "Hartree–Fock": 0.3798, "MP2": 0.3794, "CCSD(T)": 0.3795, "ZBL": 0.3855, "Kr–C": 0.399, "Molière": 0.408}, "formulas'_errors_in_%_of_r²SCAN's_distance": {"ZBL": 1.6, "Kr–C": 5.2, "Molière": 7.6}, "of_the_methods_but_Hartree–Fock": {"spread_in_%_of_r²SCAN's_distance": 0.3, "against_ZBL": "all stop the atoms closer together"}}, {"energy_eV": 3000, "distance_Å": {"r²SCAN": 0.2362, "LDA": 0.236, "PBE0": 0.2362, "ωB97M-V": 0.2363, "Hartree–Fock": 0.2363, "MP2": 0.2362, "CCSD(T)": 0.2362, "ZBL": 0.2404, "Kr–C": 0.2455, "Molière": 0.2423}, "formulas'_errors_in_%_of_r²SCAN's_distance": {"ZBL": 1.8, "Kr–C": 3.9, "Molière": 2.6}, "of_the_methods_but_Hartree–Fock": {"spread_in_%_of_r²SCAN's_distance": 0.1, "against_ZBL": "all stop the atoms closer together"}}]}, "momentum_transfer_cross_section": {"about": "The classical scattering integral of 1 − cos θ over the impact area, at that energy in the centre-of-mass frame, by our own quadrature. A calculated curve counts only where it's positive, so the pair's attraction is left out. The nuclear stopping is the energy that the moving atom loses to one at rest, integrated over the impact area, and so is that area times half its loss in a head-on collision. It's for the elements' mean masses, and leaves out electronic stopping.", "values": [{"energy_eV": 100, "area_Å²": {"r²SCAN": 1.97, "LDA": 1.94, "PBE0": 1.97, "ωB97M-V": 1.98, "MP2": 1.96, "CCSD(T)": 1.98, "ZBL": 2.72, "Kr–C": 2.95, "Molière": 3.49}, "formulas'_errors_in_%_of_r²SCAN's_area": {"ZBL": 38.3, "Kr–C": 49.9, "Molière": 77.4}, "nuclear_stopping": {"O on Co": {"energy_in_the_laboratory_eV": 127, "eV_Å²": {"r²SCAN": 84.1, "ZBL": 116.0}}, "Co on O": {"energy_in_the_laboratory_eV": 468, "eV_Å²": {"r²SCAN": 310.0, "ZBL": 428.0}}}}, {"energy_eV": 300, "area_Å²": {"r²SCAN": 1.16, "LDA": 1.15, "PBE0": 1.16, "ωB97M-V": 1.16, "MP2": 1.15, "CCSD(T)": 1.16, "ZBL": 1.43, "Kr–C": 1.55, "Molière": 1.82}, "formulas'_errors_in_%_of_r²SCAN's_area": {"ZBL": 24.0, "Kr–C": 34.4, "Molière": 57.8}, "nuclear_stopping": {"O on Co": {"energy_in_the_laboratory_eV": 381, "eV_Å²": {"r²SCAN": 148.0, "ZBL": 184.0}}, "Co on O": {"energy_in_the_laboratory_eV": 1405, "eV_Å²": {"r²SCAN": 546.0, "ZBL": 677.0}}}}, {"energy_eV": 1000, "area_Å²": {"r²SCAN": 0.588, "LDA": 0.586, "PBE0": 0.588, "ωB97M-V": 0.589, "MP2": 0.588, "CCSD(T)": 0.588, "ZBL": 0.634, "Kr–C": 0.684, "Molière": 0.751}, "formulas'_errors_in_%_of_r²SCAN's_area": {"ZBL": 7.8, "Kr–C": 16.3, "Molière": 27.6}, "nuclear_stopping": {"O on Co": {"energy_in_the_laboratory_eV": 1271, "eV_Å²": {"r²SCAN": 251.0, "ZBL": 271.0}}, "Co on O": {"energy_in_the_laboratory_eV": 4684, "eV_Å²": {"r²SCAN": 926.0, "ZBL": 998.0}}}}, {"energy_eV": 3000, "area_Å²": {"r²SCAN": 0.258, "LDA": 0.257, "PBE0": 0.258, "ωB97M-V": 0.258, "MP2": 0.258, "CCSD(T)": 0.258, "ZBL": 0.266, "Kr–C": 0.282, "Molière": 0.285}, "formulas'_errors_in_%_of_r²SCAN's_area": {"ZBL": 3.3, "Kr–C": 9.4, "Molière": 10.5}, "nuclear_stopping": {"O on Co": {"energy_in_the_laboratory_eV": 3814, "eV_Å²": {"r²SCAN": 330.0, "ZBL": 341.0}}, "Co on O": {"energy_in_the_laboratory_eV": 14051, "eV_Å²": {"r²SCAN": 1220.0, "ZBL": 1260.0}}}}]}, "electronic_states": {"about": "In r²SCAN. The screening is the energy as a share of the bare nuclei's repulsion. The spin is the excess of electrons with one spin over those with the other, or 2S. Where S² is well over S(S + 1), the determinant mixes several spin states, and its spin needn't be the true ground state's. Other methods' spins are given where their lowest configuration's differs. A dipole is positive if the second atom's end is. The next configuration's energy is over the lowest's, and is given only where one that was run lies within 1 eV. It has to differ in its numbers of σ, π, δ or φ electrons, or of doubly filled orbitals.", "values": [{"distance_Å": 0.125, "screening": 0.42, "electrons": "16 σ, 15 π, 4 δ", "spin": 1, "S²": 0.77, "highest_filled_level_eV": -6.39, "dipole_D": -0.95, "starts_tried": 5}, {"distance_Å": 0.15, "screening": 0.365, "electrons": "16 σ, 15 π, 4 δ", "spin": 1, "S²": 0.8, "highest_filled_level_eV": -5.84, "dipole_D": 0.08, "starts_tried": 10}, {"distance_Å": 0.2, "screening": 0.276, "electrons": "16 σ, 15 π, 4 δ", "spin": 1, "S²": 0.78, "highest_filled_level_eV": -5.09, "dipole_D": 1.23, "next_configuration_eV": 0.35, "starts_tried": 9}, {"distance_Å": 0.25, "screening": 0.213, "electrons": "16 σ, 15 π, 4 δ", "spin": 1, "S²": 0.78, "highest_filled_level_eV": -5.11, "dipole_D": 1.15, "starts_tried": 9}, {"distance_Å": 0.3, "screening": 0.169, "electrons": "16 σ, 15 π, 4 δ", "spin": 1, "S²": 0.78, "highest_filled_level_eV": -5.33, "dipole_D": 0.67, "starts_tried": 9}, {"distance_Å": 0.35, "screening": 0.138, "electrons": "16 σ, 15 π, 4 δ", "spin": 1, "S²": 0.78, "highest_filled_level_eV": -5.56, "dipole_D": 0.01, "starts_tried": 10}, {"distance_Å": 0.4, "screening": 0.111, "electrons": "17 σ, 14 π, 4 δ", "spin": 3, "S²": 3.83, "highest_filled_level_eV": -6.07, "dipole_D": -0.67, "starts_tried": 12}, {"distance_Å": 0.45, "screening": 0.087, "electrons": "17 σ, 14 π, 4 δ", "spin": 3, "S²": 3.75, "highest_filled_level_eV": -5.15, "dipole_D": 0.05, "next_configuration_eV": 0.77, "starts_tried": 12}, {"distance_Å": 0.5, "screening": 0.0675, "electrons": "17 σ, 14 π, 4 δ", "spin": 3, "S²": 3.75, "highest_filled_level_eV": -5.05, "dipole_D": -0.55, "next_configuration_eV": 0.92, "starts_tried": 11}, {"distance_Å": 0.6, "screening": 0.0411, "electrons": "17 σ, 14 π, 4 δ", "spin": 3, "S²": 3.75, "highest_filled_level_eV": -4.97, "dipole_D": -1.26, "starts_tried": 12}, {"distance_Å": 0.7, "screening": 0.0258, "electrons": "17 σ, 14 π, 4 δ", "spin": 3, "S²": 3.75, "highest_filled_level_eV": -4.85, "dipole_D": -1.65, "starts_tried": 11}, {"distance_Å": 0.8, "screening": 0.0165, "electrons": "17 σ, 14 π, 4 δ", "spin": 3, "S²": 3.75, "highest_filled_level_eV": -4.72, "dipole_D": -1.74, "next_configuration_eV": 1.0, "starts_tried": 11}, {"distance_Å": 0.9, "screening": 0.0104, "electrons": "17 σ, 14 π, 4 δ", "spin": 3, "S²": 3.75, "highest_filled_level_eV": -4.64, "dipole_D": -1.43, "next_configuration_eV": 0.87, "starts_tried": 11}, {"distance_Å": 1.0, "screening": 0.0061, "electrons": "17 σ, 14 π, 4 δ", "spin": 3, "S²": 3.75, "highest_filled_level_eV": -4.71, "dipole_D": -0.74, "next_configuration_eV": 0.8, "starts_tried": 15}, {"distance_Å": 1.1, "screening": 0.00297, "electrons": "17 σ, 14 π, 4 δ", "spin": 3, "S²": 3.75, "highest_filled_level_eV": -4.96, "dipole_D": 0.16, "next_configuration_eV": 0.8, "starts_tried": 16}, {"distance_Å": 1.2, "screening": 0.000788, "electrons": "17 σ, 14 π, 4 δ", "spin": 3, "S²": 3.75, "highest_filled_level_eV": -4.83, "dipole_D": 1.12, "next_configuration_eV": 0.75, "starts_tried": 36}, {"distance_Å": 1.3, "screening": -0.000631, "electrons": "17 σ, 14 π, 4 δ", "spin": 3, "S²": 3.76, "highest_filled_level_eV": -4.73, "dipole_D": 2.07, "next_configuration_eV": 0.24, "starts_tried": 39}, {"distance_Å": 1.4, "screening": -0.00155, "electrons": "18 σ, 14 π, 3 δ", "spin": 3, "S²": 3.76, "highest_filled_level_eV": -5.32, "dipole_D": 2.86, "next_configuration_eV": 0.15, "starts_tried": 46}]}, "convergence_with_the_basis": [{"distance_Å": 0.25, "r²SCAN_eV": {"double_zeta": 2675.0, "triple_zeta": 2648.3, "quadruple_zeta": 2647.3}, "triple_over_quadruple_in_%": 0.0}, {"distance_Å": 0.6, "r²SCAN_eV": {"double_zeta": 218.0, "triple_zeta": 213.0, "quadruple_zeta": 212.6}, "triple_over_quadruple_in_%": 0.2}, {"distance_Å": 0.9, "r²SCAN_eV": {"double_zeta": 37.26, "triple_zeta": 36.07, "quadruple_zeta": 36.01}, "triple_over_quadruple_in_%": 0.2}, {"distance_Å": 1.2, "r²SCAN_eV": {"double_zeta": 2.24, "triple_zeta": 2.043, "quadruple_zeta": 2.051}, "triple_over_quadruple_in_%": -0.4}], "against_VASP": {"about": "How close VASP's PAW files can come. These are other runs than those above: r²SCAN without spin and with Fermi smearing of 0.3 eV, for the pair and its atoms, so that both codes treat spin and occupations alike. The values are free energies. VASP had its PBE-made files, a cubic box of 11 Å and the stated cutoff. Its error is against PySCF with all electrons, and includes those of its frozen cores, its overlapping spheres, its cutoff and its box, and that of PySCF's basis. The box's reached 3.5% in tests with Cs, at 3 eV. VASP's error is given as a percentage only where the all-electron repulsion is over 3 eV. A null is a run that didn't converge or finish, as VASP's may not where its spheres overlap far.", "values": [{"distance_Å": 0.7, "all_electrons_eV": 111.8, "VASP_eV": {"O and Co at 400 eV": 123.0, "O and Co_pv at 400 eV": 185.3, "O_h_GW and Co_sv_GW at 900 eV": 140.2}, "error_in_%": {"O and Co at 400 eV": 10.0, "O and Co_pv at 400 eV": 65.7, "O_h_GW and Co_sv_GW at 900 eV": 25.4}}, {"distance_Å": 0.8, "all_electrons_eV": 61.45, "VASP_eV": {"O and Co at 400 eV": 74.63, "O and Co_pv at 400 eV": 101.7, "O_h_GW and Co_sv_GW at 900 eV": 72.98}, "error_in_%": {"O and Co at 400 eV": 21.4, "O and Co_pv at 400 eV": 65.4, "O_h_GW and Co_sv_GW at 900 eV": 18.8}}, {"distance_Å": 0.9, "all_electrons_eV": 33.21, "VASP_eV": {"O and Co at 400 eV": 42.55, "O and Co_pv at 400 eV": 53.81, "O_h_GW and Co_sv_GW at 900 eV": 37.45}, "error_in_%": {"O and Co at 400 eV": 28.1, "O and Co_pv at 400 eV": 62.0, "O_h_GW and Co_sv_GW at 900 eV": 12.8}}, {"distance_Å": 1.0, "all_electrons_eV": 16.1, "VASP_eV": {"O and Co at 400 eV": 21.32, "O and Co_pv at 400 eV": 25.85, "O_h_GW and Co_sv_GW at 900 eV": 17.63}, "error_in_%": {"O and Co at 400 eV": 32.4, "O and Co_pv at 400 eV": 60.5, "O_h_GW and Co_sv_GW at 900 eV": 9.5}}, {"distance_Å": 1.1, "all_electrons_eV": 5.562, "VASP_eV": {"O and Co at 400 eV": 8.139, "O and Co_pv at 400 eV": 9.893, "O_h_GW and Co_sv_GW at 900 eV": 6.077}, "error_in_%": {"O and Co at 400 eV": 46.3, "O and Co_pv at 400 eV": 77.9, "O_h_GW and Co_sv_GW at 900 eV": 9.3}}, {"distance_Å": 1.2, "all_electrons_eV": -0.723, "VASP_eV": {"O and Co at 400 eV": 0.495, "O and Co_pv at 400 eV": 1.201, "O_h_GW and Co_sv_GW at 900 eV": -0.535}}, {"distance_Å": 1.3, "all_electrons_eV": -4.252, "VASP_eV": {"O and Co at 400 eV": -3.655, "O and Co_pv at 400 eV": -3.345, "O_h_GW and Co_sv_GW at 900 eV": -4.153}}, {"distance_Å": 1.4, "all_electrons_eV": -6.051, "VASP_eV": {"O and Co at 400 eV": -5.737, "O and Co_pv at 400 eV": -5.593, "O_h_GW and Co_sv_GW at 900 eV": -5.986}}, {"distance_Å": 1.5, "all_electrons_eV": -6.791, "VASP_eV": {"O and Co at 400 eV": -6.613, "O and Co_pv at 400 eV": -6.55, "O_h_GW and Co_sv_GW at 900 eV": -6.746}}, {"distance_Å": 1.6, "all_electrons_eV": -6.903, "VASP_eV": {"O and Co at 400 eV": -6.792, "O and Co_pv at 400 eV": -6.768, "O_h_GW and Co_sv_GW at 900 eV": -6.871}}, {"distance_Å": 1.8, "all_electrons_eV": -6.228, "VASP_eV": {"O and Co at 400 eV": -6.164, "O and Co_pv at 400 eV": -6.17, "O_h_GW and Co_sv_GW at 900 eV": -6.206}}]}, "run_times": ["a free atom's levels in PySCF, in r²SCAN and then Hartree–Fock, to choose its frozen core, 2 runs (1 atoms): 2 to 7 s each on 16 vCPUs (AMD EPYC).", "all-electron runs of a free atom in PySCF: a search of its configurations in r²SCAN, and then LDA, PBE0, ωB97M-V, Hartree–Fock, MP2 and CCSD(T), 2 runs (1 atoms): 5 to 323 s each on 16 vCPUs (AMD EPYC).", "all-electron runs of the pair at each distance in PySCF: a search of its configurations in r²SCAN, and then LDA, PBE0, ωB97M-V, Hartree–Fock, MP2 and CCSD(T) (2 atoms): 3,975 s on 16 vCPUs (AMD EPYC).", "a search of the pair's configurations, in all-electron Hartree–Fock in PySCF (2 atoms): 376 s on 16 vCPUs (AMD EPYC).", "all-electron runs of a free atom in PySCF, from each high-spin filling of its s and d orbitals: r²SCAN, LDA, PBE0, ωB97M-V, Hartree–Fock, MP2 and CCSD(T) (1 atoms): 231 s on 16 vCPUs (AMD EPYC).", "all-electron r²SCAN single points without spin in PySCF, of the pair and its atoms (2 atoms): 76 s on 16 vCPUs (AMD EPYC)."]}